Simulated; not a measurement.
{"film": "hydrogenated amorphous silicon carbonitride (SiCN:H) with 21% H", "gas": "CH₄", "method": "Plane-wave PAW DFT in VASP 6.6.1, at Γ, in fixed periodic cells with one neutral molecule or atom of the gas. The learned potential PET-MAD-S 1.6, with D3, proposed the sites and paths, and chose the optimiser's steps. Any structure here was then relaxed on r²SCAN+rVV10's own forces, with a cutoff of 400 eV and VASP's standard PAW datasets for most non-metals. Those settings also gave the vibrations, and leave multiple bonds such as N₂'s about 1% too long. Energies are single points at those structures, with more accurate datasets and a cutoff of 600 eV, in r²SCAN+rVV10, rev-vdW-DF2, PBE0-D3(BJ) and r²SCAN. The last lacks long-range dispersion, and any of them may prefer another site or path than the first's. Spin is assumed to be absent. Energies have no zero-point or thermal term, unless they say so.", "cells": "The film is modelled by 5 periodic cells, with no surface, which were chosen from 12 for a low energy and a wide gap. Each was built from chosen groups, with no dangling bond, by Wooten, Winer and Weaire's bond switching on our own rough springs, at a chosen 2.35 g/cm³, so its chemistry is assumed, and a deposited film has more defects. The learned potential PET-MAD-S 1.6 then relaxed each, with or without a brief anneal, and kept whichever of 60 or more local disturbances lowered it, and r²SCAN+rVV10 relaxed it to zero stress. Relaxing them broke a few bonds in four of the five, so their gaps may be those of defects. This case tried 5 of them, with their atoms relaxed again in VASP.", "check_against_measurements": "This case has no verdict of its own. r²SCAN+rVV10's medians, with zero-point energy, were compared with measurements by marks that were set beforehand. Plain, melt-quenched amorphous SiO₂ passes, against silica glass. For He, Ne, H₂, O₂, Ar and N₂ the barriers to diffusion are off by 0.11 eV (14%) on average, and the permeabilities, at 200 to 1,000 °C, by a factor of 5. With Kr too, the permeabilities' activation energies are off by 0.16 eV (19%). Ar's barriers are too high, and O₂'s and N₂'s too low. SiO₂ of ordinary density that was built by bond switching is too open: its permeabilities are about 30 times too high, and their activation energies just miss their mark of 25%. A looser set of four barriers to diffusion, whose real films may differ from these cells, is off by 44%, and misses its mark of 35%. He's in amorphous ZrSiO₄ is within 1%, and water's is too low by under 10% in SiO₂ and by about a quarter in porous SiCOH, but H₂'s in hydrogenated carbon is six times too high. Against membranes that probably have pores or defects, with no mark, the activation energies of He and H₂ in SiC:H are six to eight times too high, and in the most methylated SiCOH, He's is about 20% too high and CO₂'s a third of the measured one. So a deposited film may pass a gas far more easily than these cells do.", "known_errors": "These are of the barrier to permeation in r²SCAN+rVV10, with percentages of the values' mean size. A case's cells scatter by 0.42 eV (37%) on average, as a standard deviation, so a median of five is itself rough. In cells of 22 films, nearly all of light elements, eight k-points or single points in a second code (our DFT code) each moved it by under 0.01 eV (under 1%) on average. Relaxing at the final settings moved it by 0.02 eV (1%), mostly through one cell that fell by a fifth. In the learned potential, eight copies of the cell with one molecule lowered it by 0.04 eV (3%) on average, and by up to 0.12 eV, in the 20 that converged. A harder search from another seed gave the same value, to 0.03 eV, in 24 of 28 cells, a lower one in two, a higher one in one, and no path in one. ", "film_alone": {"atoms_in_a_cell": {"Si": 46, "N": 32, "C": 26, "H": 28}, "density_g_per_cm3": 2.45, "median_gap_at_Γ_eV": {"r²SCAN+rVV10": 1.91, "rev-vdW-DF2": 1.65, "PBE0-D3(BJ)": 3.42, "r²SCAN": 1.92}}, "definitions": "A cell's path is the lowest that was found on which the gas can go on without end, in any one direction, through the periodic film. A window is a narrow place between two voids, and a top is a maximum of the energy along a path. The barrier to permeation is the highest top's energy minus the free gas's, and is negative where the whole path lies below that. The barrier to diffusion is that top's energy minus the cell's lowest site's, for a gas that has come to equilibrium among the sites. The gas has to stay whole, with no new covalent bond, though it may bind to a metal's ion, and H₂O, NH₃, HF and H₂ to any cation. Nothing here includes pinholes, cracks, grain boundaries, pores wider than a cell or transport after a reaction, any of which can carry far more in a real film. The potential searched the windows, dropping any hop in which the gas reacts, and it alone shows that a path joins up. DFT converged those of its tops that could be the highest, and their rivals, and then relaxed to both sides of the highest. A ring is a loop of the film's bonds at that top. The gas is followed in straight lines from the top to the minima on both sides, and may cross the smallest ring well before or after the top, which counts only if that ring is still whole. A larger ring is also named if one was found around the gas at the top. A top's lowest vibration is taken for the one along the path, and is left out. The gas's vibrations are harmonic, with the film held. One whose force constant is negative or under 0.05 eV/Å² is listed as soft, and is raised to that wherever it's used. The film's strain energy is that of its atoms as they stand, with the gas taken away, minus the relaxed film's. Two of the film's atoms count as bonded up to 0.33 Å beyond their covalent radii's sum, but not a metal to a metal, Si or Ge, nor two cations that only share an edge. A bond is listed as broken or made only if their distance also changes by more than 0.5 Å.", "cells_with_a_value": 5, "doubts": ["Some of these results are doubtful; see the notes after them."], "median_barrier_to_permeation_eV": {"r²SCAN+rVV10": 2.9, "rev-vdW-DF2": 3.05, "PBE0-D3(BJ)": 2.63, "r²SCAN": 3.21}, "methods_with_dispersion_agree_on_that": {"on_the_sign": true, "spread_eV": 0.42, "as_a_percent_of_r²SCAN+rVV10's": 14}, "median_barrier_to_diffusion_eV": {"r²SCAN+rVV10": 2.85, "rev-vdW-DF2": 2.95, "PBE0-D3(BJ)": 2.55, "r²SCAN": 2.85}, "r²SCAN+rVV10's_medians_with_the_gas's_zero-point_energy_eV": {"permeation": 3.07, "diffusion": 2.94}, "rough_permeability": {"about": "By transition-state theory at each cell's highest top alone: (kT/h) × (q_top/q_gas) × exp(−E/kT) × L²/(3V) ÷ RT. E is the barrier to permeation with no zero-point energy, L the path's repeat and V the cell's volume. q_top is the partition function of the gas's vibrations there, less the lowest, and q_gas the free ideal gas's in a unit volume, both from the bottoms of their wells. Every method takes r²SCAN+rVV10's vibrations. For a dilute gas, the flux through a film is this times the difference in pressure, divided by the thickness. It leaves out other paths and tops, tunnelling, the film's own motion and any change in the film on heating. It's therefore uncertain by a power of ten at best, and by many where the barrier is high, the film is cold or the cells differ.", "median_log10_of_mol_per_m_s_Pa": {"25 °C": {"r²SCAN+rVV10": -67.1, "rev-vdW-DF2": -69.6, "PBE0-D3(BJ)": -62.6, "r²SCAN": -72.3}, "200 °C": {"r²SCAN+rVV10": -48.1, "rev-vdW-DF2": -49.7, "PBE0-D3(BJ)": -45.3, "r²SCAN": -51.4}, "400 °C": {"r²SCAN+rVV10": -38.5, "rev-vdW-DF2": -39.6, "PBE0-D3(BJ)": -36.5, "r²SCAN": -40.8}}, "r²SCAN+rVV10's_in_each_cell": {"25 °C": [-67.1, -132.0, -58.7, -102.7, -33.6], "200 °C": [-48.1, -89.1, -42.7, -70.5, -26.8], "400 °C": [-38.5, -67.3, -34.5, -54.2, -23.3]}}, "by_cell": {"cell 1": {"search": "The potential tried 71 windows and relaxed 17 hops among 29 sites, in 24,301 force calls. The path repeats after 11.3 Å. DFT was run at 1 of its 4 tops, and at 0 of rival paths.", "highest_top": {"energy_above_the_free_gas_eV": {"r²SCAN+rVV10": 2.9, "rev-vdW-DF2": 3.05, "PBE0-D3(BJ)": 2.63, "r²SCAN": 3.21}, "r²SCAN+rVV10": {"it_is": "a converged saddle", "zero-point_energy_above_the_free_gas's_eV": 0.17, "gas's_wavenumbers_per_cm": [320, 410, 440, 520, 720, 1320, 1340, 1380, 1540, 1560, 3040, 3150, 3250, 3300], "gas's_bonds_Å": [1.073, 1.075, 1.087, 1.088], "nearest_contacts_Å": "H···H 1.65, H···H 1.83, H···H 1.85, H···H 1.86, H···H 1.95, H···H 2.21", "gas's_Bader_charge": -0.01, "from_its_centre_to_the_untouched_film's_nearest_atom_Å": 1.18, "film's_largest_move_Å": "H 1.26", "film's_strain_energy_eV": 1.36, "film's_bonds_changed": "none", "gas's_atoms_from_its_centre_Å": "C 0.00 0.00 0.00; H 0.11 1.00 0.41; H 0.22 -0.76 0.73; H 0.69 -0.07 -0.81; H -1.01 -0.15 -0.38", "film's_atoms_within_4_Å_of_that_centre": "H -0.38 1.54 -1.26; H -1.66 0.42 1.26; H 0.33 0.16 2.10; H -0.60 -1.63 -1.41; H 2.57 -0.40 0.30; C -0.51 1.23 -2.29; C 0.19 -2.38 -1.49; H -0.72 -2.18 1.69; C 2.61 -1.47 0.05; N -2.44 0.99 1.56; Si 1.91 -1.79 -1.75; Si 0.41 1.29 2.96; C -0.03 -3.02 1.54; H 2.55 1.77 -1.39; Si 1.12 0.91 -3.10; Si 1.89 -2.71 1.33; H -0.55 2.22 -2.76; Si 0.10 -3.64 -0.15; N 2.13 -0.53 -2.91; Si -2.32 0.93 -2.70; N 0.27 2.95 2.39; Si -3.22 2.08 0.42; N -3.17 1.90 -1.33; C 2.30 2.17 -2.39"}}, "barrier_to_diffusion_eV": {"r²SCAN+rVV10": 2.71, "rev-vdW-DF2": 2.75, "PBE0-D3(BJ)": 2.55, "r²SCAN": 2.67}, "the_step_across_that_top_in_r²SCAN+rVV10": {"gas's_move_Å": 6.5, "film's_largest_move_Å": 0.5, "smallest_ring_found_that_the_gas_passes_through": "Si₉C₄N₅", "top_above_the_minima_on_its_two_sides,_at_the_relaxations'_settings_eV": [1.94, 2.72]}}, "cell 2": {"search": "The potential tried 71 windows and relaxed 57 hops among 40 sites, in 37,150 force calls. The path repeats after 11.3 Å. DFT was run at 2 of its 8 tops, and at 0 of rival paths.", "highest_top": {"energy_above_the_free_gas_eV": {"r²SCAN+rVV10": 6.72, "rev-vdW-DF2": 6.66, "PBE0-D3(BJ)": 6.26, "r²SCAN": 7.03}, "r²SCAN+rVV10": {"it_is": "a converged saddle", "zero-point_energy_above_the_free_gas's_eV": 0.19, "gas's_wavenumbers_per_cm": [330, 410, 460, 640, 820, 1280, 1310, 1380, 1510, 1650, 3030, 3140, 3210, 3420], "gas's_bonds_Å": [1.058, 1.077, 1.079, 1.085], "nearest_contacts_Å": "H···Si 1.86, H···N 1.86, H···H 1.88, H···H 1.93, H···C 2.06, H···Si 2.08", "gas's_Bader_charge": -0.07, "from_its_centre_to_the_untouched_film's_nearest_atom_Å": 0.42, "film's_largest_move_Å": "H 2.03", "film's_strain_energy_eV": 3.65, "part_of_that_which_stays_once_the_film_is_relaxed_without_the_gas_eV": 1.9, "film's_bonds_changed": {"broken": {"Si–N": 2, "Si–C": 1}, "made": {"Si–C": 1, "Si–N": 1}}, "gas's_atoms_from_its_centre_Å": "C 0.00 0.01 -0.01; H -0.15 0.20 -1.06; H -0.94 -0.17 0.49; H 0.58 0.79 0.39; H 0.53 -0.91 0.23", "film's_atoms_within_4_Å_of_that_centre": "H -0.77 -1.52 -1.49; N 0.11 -1.41 -1.97; H -2.27 0.41 -0.78; Si 1.66 -1.34 -1.18; N -0.60 1.47 1.98; C -2.30 1.50 -0.64; N 1.84 -0.41 2.12; Si -0.82 2.27 -1.53; N 2.82 0.01 -0.49; Si 0.33 0.21 2.89; H -0.46 -1.02 2.80; Si 0.65 2.63 1.37; N 0.26 3.05 -0.29; C 1.52 -2.71 0.19; Si -2.31 1.70 1.26; Si 2.97 0.56 1.19; N -1.41 -3.12 -0.80; Si 2.14 -2.13 1.90; N 2.37 2.20 1.58; C -0.17 1.71 -3.26; Si -0.09 -3.73 0.27; N -3.39 0.53 1.89"}}, "barrier_to_diffusion_eV": {"r²SCAN+rVV10": 6.84, "rev-vdW-DF2": 6.73, "PBE0-D3(BJ)": 6.46, "r²SCAN": 6.83}, "the_step_across_that_top_in_r²SCAN+rVV10": {"gas's_move_Å": 4.1, "film's_largest_move_Å": 1.7, "smallest_ring_found_that_the_gas_passes_through": "Si₇C₂N₅", "top_above_the_minima_on_its_two_sides,_at_the_relaxations'_settings_eV": [0.6, 3.53]}}, "cell 3": {"search": "The potential tried 71 windows and relaxed 17 hops among 20 sites, in 22,490 force calls. The path repeats after 10.7 Å. DFT was run at 3 of its 3 tops, and at 4 of rival paths.", "highest_top": {"energy_above_the_free_gas_eV": {"r²SCAN+rVV10": 2.44, "rev-vdW-DF2": 2.57, "PBE0-D3(BJ)": 2.11, "r²SCAN": 2.74}, "r²SCAN+rVV10": {"it_is": "a converged saddle", "zero-point_energy_above_the_free_gas's_eV": 0.14, "gas's_wavenumbers_per_cm": [180, 270, 390, 520, 650, 1280, 1340, 1360, 1550, 1570, 3000, 3150, 3250, 3260], "gas's_bonds_Å": [1.075, 1.079, 1.079, 1.094], "nearest_contacts_Å": "H···H 1.81, H···H 1.84, H···N 1.97, H···H 1.99, H···H 2.00, H···H 2.07", "gas's_Bader_charge": -0.04, "from_its_centre_to_the_untouched_film's_nearest_atom_Å": 1.51, "film's_largest_move_Å": "H 0.64", "film's_strain_energy_eV": 1.02, "film's_bonds_changed": "none", "gas's_atoms_from_its_centre_Å": "C -0.01 0.00 0.00; H -1.01 0.37 -0.06; H 0.23 -0.30 1.01; H 0.72 0.77 -0.27; H 0.13 -0.81 -0.70", "film's_atoms_within_4_Å_of_that_centre": "H 1.51 -1.44 0.44; H -1.51 -0.36 -1.85; H 0.61 1.24 -2.05; N -1.48 2.23 -0.45; H -1.48 1.87 -1.39; Si 0.79 -2.67 0.65; Si -0.03 2.94 0.29; N -0.83 -2.53 1.34; Si -0.91 1.01 2.67; H 1.12 -2.20 -1.72; H 1.31 1.75 2.13; C 0.35 2.27 2.02; N -1.34 -0.91 -2.69; C 0.94 0.87 -3.01; N -0.20 -0.48 3.29; H 1.76 0.16 -2.85; C 0.47 -3.05 -1.42; C -2.70 1.06 1.96; H 3.40 -1.11 -0.27; H -3.14 0.07 1.80; Si -2.97 2.07 0.44; Si -1.21 -2.63 -2.38; H -3.69 -1.01 0.34; Si -1.01 -1.99 3.13; H 1.70 3.08 -1.65; Si -0.48 -0.01 -3.90"}}, "barrier_to_diffusion_eV": {"r²SCAN+rVV10": 2.85, "rev-vdW-DF2": 2.95, "PBE0-D3(BJ)": 2.54, "r²SCAN": 2.85}, "the_step_across_that_top_in_r²SCAN+rVV10": {"gas's_move_Å": 5.3, "film's_largest_move_Å": 0.8, "smallest_ring_found_that_the_gas_passes_through": "Si₈C₄N₄", "top_above_the_minima_on_its_two_sides,_at_the_relaxations'_settings_eV": [2.87, 0.27]}}, "cell 4": {"search": "The potential tried 72 windows and relaxed 29 hops among 25 sites, in 31,398 force calls. The path repeats after 11.1 Å. DFT was run at 1 of its 9 tops, and at 1 of rival paths.", "highest_top": {"energy_above_the_free_gas_eV": {"r²SCAN+rVV10": 5.0, "rev-vdW-DF2": 5.48, "PBE0-D3(BJ)": 4.6, "r²SCAN": 5.24}, "r²SCAN+rVV10": {"it_is": "a converged saddle", "zero-point_energy_above_the_free_gas's_eV": 0.18, "gas's_wavenumbers_per_cm": [270, 350, 400, 560, 760, 1340, 1350, 1370, 1580, 1610, 3060, 3190, 3260, 3300], "gas's_bonds_Å": [1.069, 1.072, 1.08, 1.086], "nearest_contacts_Å": "H···H 1.50, H···H 1.71, H···H 1.75, H···H 1.76, H···N 2.14, H···Si 2.17", "gas's_Bader_charge": -0.05, "from_its_centre_to_the_untouched_film's_nearest_atom_Å": 1.33, "film's_largest_move_Å": "Si 1.61", "film's_strain_energy_eV": 2.94, "part_of_that_which_stays_once_the_film_is_relaxed_without_the_gas_eV": 1.86, "film's_bonds_changed": {"broken": {"Si–N": 2, "Si–C": 1}, "made": {"Si–Si": 1, "Si–H": 1, "Si–N": 2}}, "gas's_atoms_from_its_centre_Å": "C 0.00 0.00 0.00; H -0.47 -0.92 0.29; H 0.23 0.54 0.89; H -0.64 0.62 -0.62; H 0.91 -0.24 -0.52", "film's_atoms_within_4_Å_of_that_centre": "H 0.09 -1.77 -1.15; H 1.91 0.66 0.62; H 1.03 1.56 1.64; H -0.91 -1.27 1.94; C -0.51 -1.50 -2.03; H 2.15 -1.10 1.22; N 2.52 1.09 -0.06; Si -2.09 -0.35 1.87; Si -2.29 -1.26 -1.36; N 0.64 1.42 -2.55; Si 1.78 2.06 -1.28; C -3.06 -0.49 0.21; Si 0.54 -0.25 -3.07; Si 0.06 1.70 2.72; C -1.68 1.34 2.40; C 0.81 3.48 -0.55; C 2.88 -1.14 2.03; H 1.09 3.59 0.50; N -2.25 3.17 0.12; H -2.98 -0.65 -2.51"}}, "barrier_to_diffusion_eV": {"r²SCAN+rVV10": 5.39, "rev-vdW-DF2": 5.85, "PBE0-D3(BJ)": 5.04, "r²SCAN": 5.31}, "the_step_across_that_top_in_r²SCAN+rVV10": {"gas's_move_Å": 5.3, "film's_largest_move_Å": 0.3, "smallest_ring_found_that_the_gas_passes_through": "Si₇C₅N₂", "top_above_the_minima_on_its_two_sides,_at_the_relaxations'_settings_eV": [3.62, 1.03]}}, "cell 5": {"search": "The potential tried 71 windows and relaxed 36 hops among 35 sites, in 28,162 force calls. The path repeats after 11.3 Å. DFT was run at 2 of its 4 tops, and at 3 of rival paths.", "highest_top": {"energy_above_the_free_gas_eV": {"r²SCAN+rVV10": 0.99, "rev-vdW-DF2": 1.1, "PBE0-D3(BJ)": 0.83, "r²SCAN": 1.28}, "r²SCAN+rVV10": {"it_is": "a converged saddle", "zero-point_energy_above_the_free_gas's_eV": 0.12, "gas's_wavenumbers_per_cm": [210, 240, 340, 400, 590, 1330, 1340, 1340, 1540, 1560, 3010, 3120, 3180, 3210], "gas's_bonds_Å": [1.081, 1.084, 1.091, 1.091], "nearest_contacts_Å": "H···H 1.73, H···H 1.99, H···H 2.25, H···N 2.39, H···C 2.41, H···H 2.45", "gas's_Bader_charge": -0.01, "from_its_centre_to_the_untouched_film's_nearest_atom_Å": 1.82, "film's_largest_move_Å": "N 0.40", "film's_strain_energy_eV": 0.41, "film's_bonds_changed": "none", "gas's_atoms_from_its_centre_Å": "C 0.00 0.00 0.00; H -0.25 -1.05 -0.16; H -0.92 0.59 -0.01; H 0.67 0.30 -0.79; H 0.50 0.17 0.95", "film's_atoms_within_4_Å_of_that_centre": "H -0.14 -1.23 1.72; H 1.98 1.45 0.60; H -1.60 -0.23 -2.00; N -0.95 0.34 -2.54; C 0.56 -1.83 2.28; Si -0.65 1.98 -2.22; C 0.04 3.08 -0.79; H -1.69 -2.56 1.15; H 1.08 -1.12 2.95; Si 1.76 2.86 0.23; H 2.98 -1.62 0.80; Si 1.95 -2.62 1.29; H 1.28 -0.34 -3.34; N 1.40 -3.45 -0.18; H -0.34 1.59 3.35; H -3.61 0.43 -0.82; H -2.04 1.53 2.82; Si -0.11 -0.33 -3.84; N -2.85 -1.85 -1.85; C -1.60 -3.50 0.58"}}, "barrier_to_diffusion_eV": {"r²SCAN+rVV10": 1.32, "rev-vdW-DF2": 1.39, "PBE0-D3(BJ)": 1.21, "r²SCAN": 1.3}, "the_step_across_that_top_in_r²SCAN+rVV10": {"gas's_move_Å": 5.7, "film's_largest_move_Å": 0.2, "smallest_ring_found_that_the_gas_passes_through": "Si₁₀C₆N₄", "top_above_the_minima_on_its_two_sides,_at_the_relaxations'_settings_eV": [0.93, 1.01]}}}, "notes_on_the_results": {"doubts": ["The gas broke up or bonded to the film in 64 of the learned potential's 1084 relaxations to a site. Those runs are left out. Many starts force it into tight places, so that share isn't a likelihood. Such a reaction could hold it more tightly, or carry it through in another form. A path also has to go round any hop in which it reacts, which can make the barrier far higher.", "At cell 5's lowest site, the film has settled 0.32 eV below its first form, even with the gas taken out, so that energy counts from the settled film."]}, "run_times": ["r²SCAN+rVV10 relaxation and vibrations of the free gas, in VASP (5 atoms): 632 s on 16 vCPUs (Intel Xeon).", "single points in r²SCAN+rVV10, then rev-vdW-DF2, then r²SCAN, then PBE0-D3(BJ), in VASP, 17 runs (5 to 137 atoms): 166 to 1,647 s each on 16 vCPUs (AMD EPYC, Intel Xeon).", "r²SCAN+rVV10 relaxation of the film alone, in VASP, 12 runs (132 atoms): 229 to 485 s each on 16 vCPUs (AMD EPYC, Intel Xeon).", "the search for sites and paths with the learned potential PET-MAD-S 1.6, 5 runs (137 atoms): 3,372 to 8,991 s each on 16 vCPUs (AMD EPYC, Intel Xeon).", "r²SCAN+rVV10 relaxation of the gas at a site, in VASP, 12 runs (137 atoms): 161 to 569 s each on 16 vCPUs (AMD EPYC, Intel Xeon).", "r²SCAN+rVV10 search for the saddle at a top, in VASP, 17 runs (137 atoms): 280 to 1,377 s each on 16 vCPUs (AMD EPYC, Intel Xeon).", "r²SCAN+rVV10 relaxations from both sides of the highest top, in VASP, 5 runs (137 atoms): 911 to 2,471 s each on 16 vCPUs (AMD EPYC, Intel Xeon).", "single points in r²SCAN+rVV10, in VASP, 10 runs (132 atoms): 185 to 332 s each on 16 vCPUs (AMD EPYC, Intel Xeon).", "r²SCAN+rVV10 vibrations of the gas in the held film, in VASP, 10 runs (137 atoms): 842 to 2,526 s each on 16 vCPUs (AMD EPYC, Intel Xeon)."]}